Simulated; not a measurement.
{"formula": "Ca2TiTaO6", "space_group": "P2_1/m", "property": "refractive index and optical absorption", "method": {"name": "r²SCAN+U by independent particles, moved to HSE06's gap, without excitons, local fields, phonons or spin–orbit coupling", "program": "dft", "known_error": "We have no test on magnets, and in our tests on 54 other crystals with direct gaps over 1.2 eV, it missed the refractive index measured below the gap by 3% on average."}, "notes": ["In a magnet one shift for all transitions is crude, and those within an ion's own shell, which colour many such crystals, are missing.", "HSE06 can hold up moments and open a false gap in a compound that is really a metal, as many with one d electron or a mixed valence are.", "The onsets share the error of HSE06's gap. In our tests on seven magnetic oxides of Ti or V, HSE06's gap was 0.9 to 2.2 eV wider than the measured one.", "The remaining notes are on the crystal's structure and ground state.", "r²SCAN+U can choose the wrong magnetic order, or give one to a crystal that really has none.", "A U can give moments to a compound with one d electron that really has none, as it does the metal SrVO₃, and VO₂, whose ions really pair."], "caution": "Some of these results are doubtful; see the notes after them.", "values": {"refractive_index_at_long_wavelengths": 2.14, "electronic_permittivity": 4.58, "refractive_index_at_589_nm": 2.32, "refractive_index_at_589_nm_by_polarisation": {"along b": 2.22, "at 42° from a": 2.26, "at 42° from c": 2.48}, "birefringence_at_long_wavelengths": 0.099, "birefringence_at_589_nm": 0.257, "abbe_number": null, "onset_of_direct_absorption_at_1_per_μm_eV": 2.18, "onset_above_band_gap_eV": 0.5, "onset_of_direct_absorption_at_10_per_μm_eV": 2.89, "direct_absorption_at_589_nm_per_μm": 0.25, "efficiency_of_an_ideal_solar_cell_0.5_μm_thick_by_direct_absorption_percent": 14.6}, "structure": {"cell": {"a": 5.478, "b": 7.697, "c": 5.656, "beta": 90.24}, "sites": [["Ca", "2e", 0.0143, 0.25, 0.4382], ["Ca", "2e", 0.4858, 0.25, 0.9547], ["Ti", "2a", 0, 0, 0], ["Ta", "2d", 0.5, 0, 0.5], ["O", "2e", 0.5974, 0.25, 0.5297], ["O", "2e", 0.9083, 0.25, 0.0253], ["O", "4f", 0.2117, 0.0489, 0.6964], ["O", "4f", 0.3058, 0.0507, 0.2136]], "relaxed_in": "r²SCAN+U (U = 1.4 eV on Ti)", "starting_structure": "a calculated one from the Materials Project"}, "ground_state": {"method": "r²SCAN+U", "program": "dft", "energy_above_hull_meV_per_atom": 0, "magnetic_order": "antiferromagnetic"}, "notes_on_the_results": {"notes": ["Every transition is moved up by 0.80 eV, which makes the least direct gap 1.77 eV, as in HSE06. The band gap in HSE06 is 1.68 eV, and without phonons nothing is absorbed between the two.", "The transition across r²SCAN+U's least direct gap is forbidden or nearly so: its Kane energy 2|p|²/m is under 0.01 eV. No transition at that point up to 3.0 eV higher has a mean Kane energy of 1 eV.", "Direct absorption that is under 1 per μm, but can still matter in a thick piece, begins at the least direct gap of 1.77 eV.", "Some polarisation reaches 1 per μm at 2.16 eV, and at 2.72 eV all of them do, a spread of 0.57 eV. The first polarisation lies at 40° from a and the last at 44° from a, 84° apart.", "Up to 9 eV, the mean ε₂, smoothed, has peaks of 1.9 at 3.2 eV and 6.3 at 6.8 eV.", "Light of 589 nm lies above the direct gap, so the index there is the real part of a complex one, which we haven't tested and which can change fast with the wavelength. The mean index rises by 0.0158 from 656 to 486 nm, for an Abbe number of 83.7, which doesn't count, since the crystal absorbs at or near those wavelengths.", "Sunlight (AM1.5G) offers 22.9 mA/cm² above the band gap of 1.68 eV, of which a film 500 nm thick on a mirror, with no reflection at its front, absorbs 11.6 by direct transitions. With only the radiative loss of a perfect absorber with that gap, a film's efficiency would be 14.6%."]}, "run_times": {"this_property": ["HSE06 single point with band energies (40 atoms, 3×3×3 k-mesh, bands at 8 k-points, spin-polarised): 2.4 min on 32 vCPUs (AMD EPYC).", "r²SCAN+U single point with independent-particle optics, 2 runs (40 atoms, 90 k-points, spin-polarised): 2.4 min (1 k-point for the optics, 130 empty bands) and 84 min (188 empty bands) on 16 vCPUs (AMD EPYC).", "Together these used 24 vCPU-hours."]}}